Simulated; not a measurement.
{"formula": "LuNbO4", "space_group": "C2/c", "property": "point defect", "of": {"defect": "Mg on Lu's site"}, "method": {"name": "DD-RSH-CAM supercell at one k-point, with the atoms held where r²SCAN left them after a search in PBEsol, and corrected for its size", "program": "VASP 6.6.1, with our DFT code for the band gap and the permittivities, and pydefect 0.10.1 for the correction", "known_error": "Four deep acceptors' levels were 0.4 to 1.2 eV deeper than measured."}, "notes": ["Charges from +3 to −1 were calculated, in a supercell of 60 atoms whose images lie 9.7 Å apart. There, at one mean-value k-point, away from Γ, VASP relaxed 14 defect structures with PBEsol, and then, with r²SCAN, the best at each charge that the defect held. A relaxation stops, often at its first step in the second functional, once it is predicted to gain under 4 meV more in the first or 8 meV in the second, and that gain is counted. One that runs out of steps may have up to 50 meV left. The size correction (after Kumagai and Oba) uses a static permittivity of 14 to 30 by axis.", "This Mg has no valence electron left to give once the defect's charge is −1, so at +3 the further holes are on the host's atoms, some of which may have formed a new bond. Only the nearest neighbours are listed, so longer bonds may be left out.", "The remaining notes are on the crystal's structure and ground state.", "In a wide-gap oxide of Ti, V, Nb, Ta, Mo or W, the gap in r²SCAN is typically 0 to 15% below the measured edge of absorption, by our tests."], "caution": "Some of these results are doubtful; see the notes after them.", "structure": {"cell": {"a": 7.014, "b": 10.833, "c": 5.054, "beta": 132.17}, "sites": [["Lu", "4e", 0, 0.1282, 0.25], ["Nb", "4e", 0, 0.6097, 0.25], ["O", "8f", 0.1651, 0.2881, 0.6631], ["O", "8f", 0.2499, 0.0324, 0.793]], "relaxed_in": "r²SCAN", "starting_structure": "a calculated one from the Materials Project"}, "values": {"host_band_gap_eV": 6.3, "stable_charges": null, "transition_levels": [{"charges": "+3/+2", "above_valence_band_eV": 1.06, "below_conduction_band_eV": 5.24}, {"charges": "+2/-1", "above_valence_band_eV": null, "below_conduction_band_eV": null}]}, "ground_state": {"method": "r²SCAN", "program": "our DFT code", "energy_above_hull_meV_per_atom": 0, "magnetic_order": "none"}, "notes_on_the_results": {"notes": ["VASP then ran DD-RSH-CAM on five of the defect's structures and on the perfect cell, with the atoms held. Those are the states that were stable in r²SCAN or might become so, and the hybrid hasn't tested any other charge. The valence-band top is the perfect cell's highest level, moved by r²SCAN's step from its k-point to the true top, and the gap of 6.3 eV is DD-RSH-CAM's by our DFT code. DD-RSH-CAM's share of exact exchange falls from 100% at short range to 22% at long range, which is the inverse of the crystal's electronic permittivity, and is half way between at 0.3 Å. Where a band edge is made of d levels whose shell isn't full, DD-RSH-CAM's gap can be far too wide: by 1 to 3 eV in the monoxides from MnO to NiO (Liu et al., 2020, J. Phys.: Condens. Matter 32, 015502). In our tests it is 0.7 eV too wide in TiO₂, whose shell is empty, and in LiCoO₂, whose cobalt has no moment, it is 6.5 eV where HSE06 gives 4.2.", "The study in r²SCAN has these doubts. The closed shell at a charge of +1 came out unstable beside a stable open one, from whose structure it wasn't started. So a lower form or spin of it may have been missed, and its energy and levels aren't settled. The hybrid ran only on its structures, so a level beside a charge of +1 isn't settled here either.", "As the Fermi level rises through the gap, the defect's charge seems to go from +3 to +2, then −1. (+3/+2) lies 1.06 eV above the valence-band top and 5.24 eV below the conduction-band bottom. (+2/−1) isn't settled, and came out 1.73 eV above the valence-band top and 4.56 eV below the conduction-band bottom. It takes more than one electron at once (negative U), and there the charge +1 lies 0.61 eV higher and 0 lies 0.34 eV higher.", "Counting from the valence-band top, the study from r²SCAN's energies, in HSE06's gap of 5.2 eV, has (+3/+2) at 0.37 eV; (+2/−1) at 0.92 eV. That puts (+3/+2) 4.86 eV and (+2/−1) 4.31 eV below HSE06's conduction-band bottom. Not all of that study's levels are settled.", "At a charge of −1, it has 8 O at 2.17 to 2.52 Å, where Lu had 8 O at 2.27 to 2.37 Å. At a charge of +2, with one unpaired electron and 91% of the atoms' spin on two O, it has 6 O at 2.01 to 2.33 Å, where Lu had 8 O at 2.27 to 2.37 Å (of which 2 O are now 2.58 to 2.88 Å away), and lies 0.5 Å off the site, and one O atom has moved 1.0 Å towards the defect's site. At a charge of +3, it has 6 O at 2.00 to 2.24 Å, where Lu had 8 O at 2.27 to 2.37 Å (of which 2 O are now 2.67 to 2.75 Å away), and lies 0.6 Å off the site, and one O atom has moved 1.4 Å towards the defect's site.", "At a charge of +2, DD-RSH-CAM leaves a force of 2.9 eV/Å, net of any in the perfect cell, on an atom, so that state might gain up to some tenths of an eV by relaxing.", "In the study in r²SCAN, the last hole at a charge of +3 is bound hardly more deeply, if at all, than one that traps itself in the perfect crystal, which gains 0.30 eV with its self-interaction avoided. So it may belong or pass to the host, and that charge may not be stable."]}, "run_times": {"this_property": ["Our DFT code, r²SCAN DFPT permittivity and Born charges with their ground state (12 atoms, 75 k-points, further k-points of its own for the field's response): 8 s on 4 vCPUs (AMD EPYC 9R45).", "Our DFT code, RPA@r²SCAN dielectric matrix at one q-point with its ground state (12 atoms, 6 k-points, 1,277 empty bands, 150 eV screening cutoff): 20 s on 16 vCPUs (AMD EPYC).", "Our DFT code, DD-RSH-CAM single point (12 atoms, 45 k-points): 38 s on 16 vCPUs (AMD EPYC).", "Our DFT code, DD-RSH-CAM's screened stand-in single point with band energies (12 atoms, 45 k-points, bands at 6 k-points): 57 s on 16 vCPUs (AMD EPYC).", "Our DFT code, r²SCAN single point (12 atoms, 75 k-points): 7 s on 4 vCPUs (AMD EPYC).", "Our DFT code, HSE06 single point with band energies (12 atoms, 45 k-points, bands at 6 k-points): 54 s on 16 vCPUs (AMD EPYC).", "Our DFT code, r²SCAN single point with band energies (12 atoms, 128 k-points, bands at 4 k-points): 8 s on 4 vCPUs (AMD EPYC).", "Our DFT code, r²SCAN DFPT Γ-point phonons, permittivity and Born charges with their ground state (12 atoms, 75 k-points, further k-points of its own for the field's response): 22 s on 16 vCPUs (AMD EPYC).", "pydefect, finite-size charge corrections, 27 runs: 2 to 4 s each on 4 vCPUs, summing to 60 s.", "Its runs, timed or not, include those on the perfect crystal, and the semilocal search for the defect's structures."]}}